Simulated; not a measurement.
{"fragment": "cyclo[CH2CH2CH2CH2CH2CH2CH2CH]", "formula": "C8H15", "face": "Cu(111)", "about": "Part of a network of reactions for the thermal atomic layer deposition of Cu on itself. The slab was cut from the crystal at rev-vdW-DF2's lattice (a = 3.608 Å), and is 6.2 Å thick, with its lowest 50% of atoms held. In rev-vdW-DF2's tests of this slab with Cl, CO and an adatom, a finer k-mesh than the energies' moved an energy of adsorption by up to 0.02 eV (1.4%), a wider cell (where the site was the same) by 0.03 eV (2.2%), and more held layers by 0.04 eV (3.0%), where the percentages are of those energies' mean size.", "method": "Plane-wave PAW DFT. rev-vdW-DF2 made the structures and vibrations, from starts that learned potentials proposed, and r²SCAN+rVV10, optB88-vdW and RPBE are single points on those structures. optB88-vdW is close kin to rev-vdW-DF2, so their agreement shows little, and RPBE has no dispersion, so it binds large fragments too weakly. A star marks what is adsorbed. Each fragment is alone in its cell on a clean face, where a film that grows is crowded and rough. Energies are electronic, with no zero-point energy unless they say so. The slab is Cu64, with its lowest 32 atoms held, in a cell of 0.90 nm² by 25 Å, with a dipole correction. Its k-mesh is 2×2 shifted for structures and 4×4 shifted for energies, which are extrapolated from a Gaussian smearing of 0.2 eV. Each energy had a search for lower electronic states. rev-vdW-DF2's also tested for a magnet, and the other methods have spin only where it found one. Free molecules and solids were relaxed in rev-vdW-DF2 too, in cells and meshes of their own, and each method has one cutoff for them and the slab. Atoms count as bonded within 1.22 times the sum of their covalent radii plus 0.1 Å, and hollows of different stacking aren't told apart. Wavenumbers are with the slab held still, so by the reduced mass the stretch of a bond to one of its atoms is too low, by up to about half where that atom is much the lighter.", "search": "The learned potential PET-MAD relaxed 112 starts, which were made by docking it at random sites. It then tried 96 changes to the lowest. Another learned potential relaxed 144 more starts. DFT relaxed 5 of the proposed structures.", "known_errors": ["Against 9 binding energies of H, O and small molecules on Ru, Rh and Ir, derived from measurements, the mean absolute error was 0.33 eV (29% of the mean size) in rev-vdW-DF2, 0.49 (43%) in r²SCAN+rVV10, 0.33 (29%) in optB88-vdW and 0.29 (25%) in RPBE. In rev-vdW-DF2, all of them were too strong. RPBE's error is mostly that of NH₃ and two alkanes, which it binds too weakly or not at all. In rev-vdW-DF2, 7 differences between them of over 0.2 eV (0.61 on average) were 25% off, and 100% had the right sign. So rev-vdW-DF2 missed our pass mark (0.2 eV and 25%, with differences under 50% off and 85% right in sign). Trends between faces are barely tested. No measured case had a halogen, a precursor or a large ligand, or was on Mo or a compound.", "A random 75 early fragments were searched again, about three times as hard and from another seed. In rev-vdW-DF2 that found a state over 0.1 eV lower (3% of a mean formation energy) in 6 of them, by at most 0.8 eV. The larger ones among them had had about 50 to 65 starts on PET-MAD, where later ones have 112."], "formation_energy_eV": {"reaction": "8 CH4(g) → cyclo[CH2CH2CH2CH2CH2CH2CH2CH]* + 8.5 H2(g)", "rev-vdW-DF2": 6.09, "r²SCAN+rVV10": 6.62, "optB88-vdW": 5.97, "RPBE": 8.6, "range": "2.63 eV, 39% of their mean size (0.65 eV without RPBE)", "signs": "agree"}, "in_rev-vdW-DF2": {"bonded": "C to 1 Cu", "bonds_to_the_slab_Å": {"C1–Cu(s)": [2.08]}, "own_bonds_Å": {"C1–C3": 1.54, "C3–C6": 1.55, "C6–C9": 1.53, "C9–C12": 1.53, "C12–C15": 1.54, "C15–C18": 1.53, "C1–C21": 1.53, "C18–C21": 1.52}, "bader_charge_e": -0.2, "bader_charges_e": {"C1": -0.17, "C3": 0.03, "C6": 0.04, "C9": 0.06, "C12": 0.04, "C15": 0.04, "C18": 0.04, "C21": 0.04}, "work_function_eV": {"clean": 5.02, "with_it": 4.29}, "d_band_centre_of_the_bonded_atoms_when_clean_eV": -2.44, "largest_move_of_a_slab_atom_Å": 0.21, "wavenumbers_cm-1": "32 46 62 65 118 144 208 224 247 256 311 352 411 472 482 529 695 735 769 780 832 854 866 926 955 962 985 1020 1049 1075 1089 1106 1114 1157 1185 1210 1235 1243 1259 1281 1283 1309 1320 1329 1333 1338 1348 1378 1397 1403 1430 1433 1442 1447 2712 2800 2836 2865 2886 2891 2904 2913 2917 2924 2925 2948 2951 2958 2964", "poses_and_their_eV_above_it_on_the_structures_mesh": [["C to 1 Cu", 0.0], ["C to 1 Cu", 0.07], ["C to 1 Cu", 0.09]], "structure_Å": "C1 0.00 0.00 2.16; H2 -0.61 0.93 2.15; C3 -0.90 -1.10 2.75; H4 -1.91 -0.96 2.30; H5 -0.59 -2.11 2.44; C6 -1.06 -1.11 4.29; H7 -0.90 -0.09 4.70; H8 -2.11 -1.35 4.52; C9 -0.19 -2.13 5.03; H10 -0.54 -2.18 6.08; H11 -0.40 -3.13 4.59; C12 1.33 -1.92 5.04; H13 1.75 -2.70 5.71; H14 1.56 -0.96 5.53; C15 2.04 -2.00 3.67; H16 1.42 -2.58 2.96; H17 2.98 -2.57 3.78; C18 2.39 -0.64 3.07; H19 2.85 -0.82 2.06; H20 3.20 -0.18 3.67; C21 1.26 0.37 2.94; H22 1.68 1.30 2.50; H23 0.95 0.66 3.96; Cu(s) 0.38 -0.56 0.20"}, "run_times": ["a search for a fragment's poses with the learned potential PET-MAD (87 atoms): 612 s on 16 vCPUs (Intel Xeon).", "relaxations with a learned potential, and not DFT (87 atoms): 28 s on one shared H100.", "rev-vdW-DF2 relaxation of a slab, 6 runs (64 to 87 atoms): 33 to 994 s each on 16 vCPUs (AMD EPYC, Intel Xeon).", "rev-vdW-DF2 single point on a slab, with a search for lower electronic states, 3 runs (64 to 87 atoms): 22 to 346 s each on 16 vCPUs (AMD EPYC).", "r²SCAN+rVV10 single point on a slab, with a search for lower electronic states, 2 runs (64 to 87 atoms): 210 to 233 s each on 16 vCPUs (AMD EPYC).", "optB88-vdW single point on a slab, with a search for lower electronic states, 2 runs (64 to 87 atoms): 73 to 76 s each on 16 vCPUs (AMD EPYC, Intel Xeon).", "RPBE single point on a slab, with a search for lower electronic states, 2 runs (64 to 87 atoms): 50 to 62 s each on 16 vCPUs (AMD EPYC).", "rev-vdW-DF2 force constants of an adsorbate by finite differences in the DFT code, 4 runs (87 atoms): 500 to 1,998 s each on 16 vCPUs (AMD EPYC, Intel Xeon)."]}